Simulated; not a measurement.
{"formula": "MnPtCu4", "space_group": "C2/m", "property": "orbital make-up of the electronic states", "method": {"name": "r²SCAN, with Löwdin's projections of the states", "program": "our DFT code", "known_error": "In our tests on 61 crystals, our DFT code and VASP agreed within 0.05 eV on a centre and 1 point on a share nine times in ten, but another choice of orbitals often changes a share by 10 to 60% of itself, and typically moves a centre by 0.1 eV, or by 0.3 for an early metal's d and 0.7 for a metal's p."}, "notes": ["Our DFT code projects the states on free atoms' orbitals, made orthogonal by Löwdin's method, and our own script averages over energy, so counts and shares are approximate.", "A shell's centre is the mean energy of the middle 80% of its filled states, over all its element's atoms, and its marks are the means around their 10% and 90% points. Its count includes its share of the bonds, so a formally empty shell has one too.", "Energies are from the Fermi level, and states are counted down to −12 eV. A shell may have gaps between its marks, so its centre is a mean and needn't be a level. Weight in a distant band can pull a mark far out, and the centre too.", "Densities of states are of both spins, and are converged to about 5%, except beside narrow peaks and in dips. Those at the Fermi level are averaged over about 0.1 eV, so beside a steep edge they take in its tail.", "These states are calculated without spin–orbit coupling, which would split Pt 5d.", "The remaining notes are on the crystal's structure and ground state.", "r²SCAN can give a metal moments that are too large, or that the real one lacks, and can choose the wrong order."], "caution": "Some of these results are doubtful; see the notes after them.", "values": {"filled_shells": {"Mn 3d": {"electrons_per_atom": 5.5, "centre_eV": -3.28, "lower_mark_eV": -5.2, "upper_mark_eV": -1.4}, "Pt 5d": {"electrons_per_atom": 9.2, "centre_eV": -3.56, "lower_mark_eV": -5.6, "upper_mark_eV": -1.3}, "Cu 3d": {"electrons_per_atom": 9.8, "centre_eV": -3.04, "lower_mark_eV": -4.7, "upper_mark_eV": -1.8}}, "states_at_the_fermi_level_per_eV_per_atom": 0.34, "mean_states_per_eV_per_atom_in_ranges_from_the_fermi_level": {"−1.5 to 0 eV": 0.61, "−0.3 to 0 eV": 0.32, "0 to 0.3 eV": 0.34, "0 to 1.5 eV": 0.39}, "shares_at_the_fermi_level_percent": {"Cu 3d": 21, "Mn 3d": 15, "Pt 5d": 13, "the rest": 52}, "states_at_the_fermi_level_per_eV_per_atom_of_its_element": {"Mn 3d": 0.31, "Pt 5d": 0.26, "Cu 3d": 0.1}}, "structure": {"cell": {"a": 8.329, "b": 3.696, "c": 5.228, "beta": 108.52}, "sites": [["Mn", "2a", 0, 0, 0], ["Pt", "2c", 0, 0, 0.5], ["Cu", "4i", 0.3303, 0, 0.1645], ["Cu", "4i", 0.3304, 0, 0.6681]], "relaxed_in": "r²SCAN", "starting_structure": "a calculated one from the Alexandria database"}, "ground_state": {"method": "r²SCAN", "program": "our DFT code", "energy_above_hull_meV_per_atom": 95, "magnetic_order": "antiferromagnetic", "kind_of_order_is_decided_in_this_method": false}, "notes_on_the_results": {"notes": ["Within 1.5 eV of the Fermi level the density of states, per eV and atom and averaged over about 0.1 eV, is highest (1.49) at −1.45 eV. Within 1.5 eV of the Fermi level it is lowest (0.31) at −0.25 eV.", "The rest of the states lies in shells that aren't named, such as most elements' outer s, or in no orbital, as between the atoms. At the Fermi level it is so large that the named shells are a poor description. Most metals' empty p shells aren't projected on, so their neighbours' counts and shares take in part of that weight.", "The remaining notes are on the crystal's structure and ground state.", "The magnetic order is undecided, since the lowest states are too close to rank with confidence."]}, "run_times": {"this_property": ["Our DFT code, r²SCAN single point with density of states (12 atoms, 11×11×11 k-mesh, 20×20×20 k-mesh for the density of states, spin-polarised): 6.7 min on 16 vCPUs (AMD EPYC)."]}}